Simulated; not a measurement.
{"formula": "Cu3NbTe3Se", "space_group": "R3m", "property": "dielectric response", "method": {"name": "r²SCAN perturbation theory for the field, and r²SCAN+rVV10 finite displacements for the vibrations, at 0 K", "program": "dft", "known_error": "In our tests against measurements, in r²SCAN, electronic permittivities over 5, in transition metals' compounds, were typically 16% too high (12 crystals), and static ones under 20 in those compounds were 13% off (10, mostly measured at room temperature)."}, "notes": ["In our tests on crystals that have gaps under 1.5 eV and no Pb or Bi, the electronic permittivity was up to 40% off.", "Our six compounds of Cu had electronic permittivities 15 to 38% too high.", "The indices and the reflectance, at normal incidence, hold well below the gap and above the vibrations, and the polarisability is by Clausius and Mossotti's relation. A single permittivity is a mean over directions, and the single index and the reflectance follow from the mean electronic permittivity. The principal indices are listed lowest first, and the birefringence is their spread.", "Tensors have x along a and y in the plane of a and b, and a Born tensor is that of the atom at its site's listed position, with a row for each direction of the field.", "The listed frequencies are harmonic, at Γ and transverse, with each degenerate set given once. Stability away from Γ wasn't calculated.", "The static permittivity is for a cell that keeps its shape, so it leaves out any part from a piezoelectric strain.", "The values leave out spin–orbit coupling.", "The remaining notes are on the crystal's structure and ground state.", "r²SCAN+rVV10 puts Cu's and Ag's filled d levels too high, so such a compound's gap is typically 0.6 to 1.1 eV too narrow, and can close."], "structure": {"cell": {"a": 8.211, "c": 10.215}, "sites": [["Cu", "9b", 0.1641, 0.8359, 0], ["Nb", "3a", 0, 0, 0.1675], ["Te", "9b", 0.1757, 0.8243, 0.2538], ["Se", "3a", 0, 0, 0.9278]], "relaxed_in": "r²SCAN+rVV10", "starting_structure": "a calculated one from the Open Quantum Materials Database"}, "values": {"static_permittivity": 9.2, "electronic_permittivity": 8.87, "ionic_permittivity": 0.33, "refractive_index": 2.98, "principal_refractive_indices": [2.908, 3.012, 3.012], "birefringence": 0.104, "reflectance_below_the_gap": 0.247, "electronic_polarisability_Å3_per_formula_unit": 34.4, "static_permittivity_tensor": [[9.36, 0, 0], [0, 9.36, 0], [0, 0, 8.86]], "electronic_permittivity_tensor": [[9.07, 0, 0], [0, 9.07, 0], [0, 0, 8.46]], "born_charges_e": [{"site": "Cu", "mean": 0.24, "tensor": [[0.23, 0, 0.02], [0, 0.24, -0.01], [-0.01, 0.01, 0.25]]}, {"site": "Nb", "mean": 1.22, "tensor": [[1.21, 0, 0], [0, 1.21, 0], [0, 0, 1.24]]}, {"site": "Te", "mean": -0.39, "tensor": [[-0.97, 0.67, -0.48], [0.67, -0.2, 0.28], [-0.44, 0.26, -0.02]]}, {"site": "Se", "mean": -0.75, "tensor": [[-0.17, 0, 0], [0, -0.17, 0], [0, 0, -1.93]]}], "infrared_active_frequencies_cm-1": [69, 110, 113, 141, 142, 144, 169, 170, 183, 192, 268, 300], "permittivity_that_each_adds": [0.01, 0.09, 0.07, 0.0, 0.0, 0.0, 0.0, 0.01, 0.01, 0.0, 0.08, 0.05], "other_optical_frequencies_cm-1": [65, 169], "highest_polar_longitudinal_frequency_cm-1": 303}, "ground_state": {"method": "r²SCAN+rVV10", "program": "dft", "energy_above_hull_meV_per_atom": 2, "magnetic_order": "none"}, "notes_on_the_results": {"notes": ["Of the 0.33 that the ions add to the mean permittivity, 0.09 comes from the vibration at 110 cm⁻¹ (kinetic energy 68% Te, 14% Cu and 10% Nb), 0.08 from that at 268 cm⁻¹ (65% Nb and 29% Te) and 0.07 from that at 113 cm⁻¹ (47% Te, 27% Se and 21% Nb). The polar vibrations' mean frequency, weighted by what each adds and taken over inverse squares, is 142 cm⁻¹. That leaves out those under 110 cm⁻¹, which together add only 0.01.", "The lowest optical vibration's kinetic energy is 64% Te and 36% Cu, and the highest one's 53% Nb and 40% Se."]}, "run_times": {"this_property": ["r²SCAN+rVV10 finite-difference Γ-point phonons with their ground state (8 atoms, 108 k-points): 52 s on 16 vCPUs (AMD EPYC).", "r²SCAN DFPT permittivity and Born charges with their ground state (8 atoms, 108 k-points, further k-points of its own for the field's response): 23 s on 16 vCPUs (AMD EPYC).", "Together these used 20 vCPU-minutes."]}}